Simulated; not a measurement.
{"formula": "TlSbBr4", "space_group": "C2/c", "property": "refractive index and optical absorption", "method": {"name": "r²SCAN+rVV10 by independent particles, moved to HSE06's gap, without excitons, local fields, phonons or spin–orbit coupling", "program": "dft", "known_error": "In our tests on 54 crystals with direct gaps over 1.2 eV, it missed the refractive index measured below the gap by 3% on average, while Abbe numbers were about a quarter too high, and absorption near the edge was often only half the measured."}, "notes": ["Local fields, which are strong in a molecule or a molecular ion, would lower the index most along its bonds, and can halve the birefringence. If p, d or f levels of Tl and Sb form a band edge, spin–orbit coupling mixes them, which can brighten a weak or forbidden transition, though not one that parity forbids, and can shrink the spread between polarisations.", "The onsets share the error of HSE06's gap. In our tests on 31 oxides and halides of Zn, Cd, Ga, In, Ge, Sn or Sb, HSE06's gap was nearly always narrower than the measured one, by 0.55 eV on average.", "In our tests on five halides of Tl or Pb, HSE06's gap with the coupling was 0.4 to 1.0 eV narrower than the measured one.", "Coordinates of k are in the reciprocal axes of the conventional cell.", "The remaining notes are on the crystal's structure and ground state.", "Without spin–orbit coupling, the gap in r²SCAN+rVV10 of a halide of Tl or Pb is typically about 10% too narrow."], "caution": "Some of these results are doubtful; see the notes after them.", "structure": {"cell": {"a": 9.394, "b": 14.56, "c": 6.664, "beta": 117.62}, "sites": [["Tl", "4e", 0, 0.1131, 0.25], ["Sb", "4e", 0, 0.4352, 0.25], ["Br", "8f", 0.2793, 0.4272, 0.1964], ["Br", "8f", 0.1115, 0.318, 0.5721]], "relaxed_in": "r²SCAN+rVV10", "starting_structure": "a calculated one from the Alexandria database"}, "values": {"refractive_index_at_long_wavelengths": 2.24, "electronic_permittivity": 5.02, "refractive_index_at_589_nm": 2.38, "refractive_index_at_589_nm_by_polarisation": {"along b": 2.24, "at 13° from c": 2.36, "at 14° from a": 2.53}, "birefringence_at_long_wavelengths": 0.217, "birefringence_at_589_nm": 0.284, "abbe_number": 12, "onset_of_direct_absorption_at_1_per_μm_eV": 3.37, "onset_above_band_gap_eV": 0.44, "onset_of_direct_absorption_at_10_per_μm_eV": 3.6, "direct_absorption_at_589_nm_per_μm": 0, "efficiency_of_an_ideal_solar_cell_0.5_μm_thick_by_direct_absorption_percent": 1.9}, "ground_state": {"method": "r²SCAN+rVV10", "program": "dft", "energy_above_hull_meV_per_atom": 26, "magnetic_order": "none"}, "notes_on_the_results": {"notes": ["Every transition is moved up by 0.47 eV, which makes the least direct gap 2.96 eV, as in HSE06. The band gap in HSE06 is 2.93 eV, and without phonons nothing is absorbed between the two.", "The transition across r²SCAN+rVV10's least direct gap, at a point near k = (0.51, 0, 0.22), is forbidden or nearly so: its Kane energy 2|p|²/m is under 0.01 eV. The first transition at that point whose mean Kane energy is 1 eV or more lies 0.45 eV higher.", "Direct absorption that is under 1 per μm, but can still matter in a thick piece, begins at the least direct gap of 2.96 eV.", "Some polarisation reaches 1 per μm at 3.35 eV, and at 3.45 eV all of them do, a spread of 0.09 eV. The first polarisation lies perpendicular to the ab plane and the last at 12° from a, 76° apart.", "Up to 10 eV, the mean ε₂, smoothed by 0.1 eV, has peaks of 7.3 at 4.6 eV and 8.3 at 6.5 eV.", "Sunlight (AM1.5G) offers 2.3 mA/cm² above the band gap of 2.93 eV, of which a film 500 nm thick on a mirror, with no reflection at its front, absorbs 0.8. With only the radiative loss of a perfect absorber with that gap, a film's efficiency would be 1.9%.", "Spin–orbit coupling, which is left out, narrows the least direct gap by 0.11 eV, and may move the onsets by as much.", "The remaining notes are on the crystal's structure and ground state.", "The crystal's relaxation moved far from the starting structure."]}, "run_times": {"this_property": ["HSE06 single point with band energies (12 atoms, 24 k-points, bands at 6 k-points): 17 s on 16 vCPUs (AMD EPYC).", "r²SCAN+rVV10 single point with independent-particle optics (12 atoms, 54 k-points, 126 bands, k·p interpolation between the k-points): 2.1 min on 4 vCPUs (Intel Xeon).", "r²SCAN+rVV10 single point with independent-particle optics (12 atoms, 54 k-points, 1 k-point for the optics, 25 empty bands): 74 s on 4 vCPUs (Intel Xeon).", "Together these used 18 vCPU-minutes."]}}